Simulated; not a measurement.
{"formula": "Tb5Si3C", "space_group": "P6_3/mcm", "property": "optical response and colour of a metal", "method": {"name": "r²SCAN", "program": "our DFT code", "known_error": "In our tests on 21 metals, its reflectance near 633 nm missed the measured one by 4 percentage points in the median, but by 19 to 28 in copper, TiN and AuAl₂, and in an earlier test by 38 in VN."}, "notes": ["The spectrum is that of independent particles, without local fields or spin–orbit coupling. The free electrons' damping isn't calculated, but taken as 0.1 eV. The transitions between bands are smeared by 0.1 eV, and their lifetimes, which would smooth peaks and dips, are left out.", "A reflectance is a flat surface's at normal incidence, and the colour is that of its mirror reflection in daylight. They and ε are means over polarisations. The film is free-standing and has that mean ε, and the sunlight is AM1.5G. The sphere is far smaller than the wavelength, and a value for a range is a mean over photon energy. The dip is the lowest clear local minimum from 390 to 750 nm, and its place is only rough.", "The 4f electrons of Tb are held in the core, so every transition from or to them is missing.", "The lowest plasmon is taken as the first energy at which ε₁ rises through zero with an ε₂ under 2, or under 5 if that zero is sharp. The strongest peak of energy loss can lie far higher. Over 8 eV ε₁ often grazes zero, so the plasmon can be many eV wide, and another zero could have counted. Its energy hasn't been tested against measurement.", "The remaining notes are on the crystal's structure and ground state.", "Tb is calculated as trivalent, with its 4f electrons held in the core, so their moment and levels are left out. Its PAW file is pslibrary's, regenerated with an added f projector that was set by agreement with VASP."], "values": {"unscreened_plasma_energy_of_free_electrons_eV": 1.9, "least_unscreened_plasma_energy_over_polarisations_eV": 1.15, "polarisation_of_plasmon_and_onset": "along c", "lowest_plasmon_eV": 14.81, "interband_onset_eV": null, "reflectance_percent": {"450 nm": 43, "550 nm": 48, "633 nm": 42, "650 nm": 42}, "permittivity_at_633_nm": {"ε1": 7.2, "ε2": 14}, "dip_in_reflectance": {"wavelength_nm": 690, "reflectance_percent": 41}, "interband_ε2": {"0.5 eV": 28, "0.75 eV": 18, "1 eV": 31, "1.25 eV": 21, "1.5 eV": 14, "2 eV": 14, "3 eV": 11, "5 eV": 10}, "colour_CIELAB": {"L*": 74, "a*": -5, "b*": 3, "C*": 6}, "sunlight_absorbed_by_an_opaque_piece_percent": 53, "daylight_through_a_10_nm_film_percent": 28, "width_of_hyperbolic_range_eV": 0.0, "absorption_of_a_small_sphere_in_water_um2_per_um3": {"400 to 700 nm": 16, "700 to 1350 nm": 6.6}, "mean_interband_ε2_from_800_to_2500_nm": 22}, "structure": {"cell": {"a": 8.475, "c": 6.494}, "sites": [["Tb", "4d", "1/3", "2/3", 0], ["Tb", "6g", 0.2219, 0, 0.25], ["Si", "6g", 0.589, 0, 0.25], ["C", "2b", 0, 0, 0]], "relaxed_in": "r²SCAN", "starting_structure": "a calculated one from the Materials Project"}, "ground_state": {"method": "r²SCAN", "program": "our DFT code", "energy_above_hull_meV_per_atom": 51, "magnetic_order_without_4f_moments": "none"}, "notes_on_the_results": {"notes": ["The free electrons' plasma energy is 1.90 eV (1.1 across c and 2.9 along c). The plasmon is given for light polarised along c, where the crystal conducts best. That polarisation's ε₁ first rises through zero at 0.72 eV, but with an ε₂ of 16 that is too damped to count as a plasmon. The lowest zero that is sharp, or has little loss, is the plasmon at 14.81 eV.", "Up to 8 eV, the mean ε₂ of the transitions between bands has local peaks of 32 at 1.0 eV, 18 at 2.2 eV and 10 at 5.0 eV. For light polarised along c, the ε₂ of the transitions between bands is already over 1 at 0.3 eV, the lowest energy that is looked at, so no onset is given. A clear window, in which it stays under 1 just above the plasmon, is looked for only where the plasmon lies under 5 eV.", "At 633 nm, depending on the polarisation, it reflects 40% across c and 45% along c, a contrast of 5 points.", "The absorption of a small sphere of it in water has no strong, clear peak between 0.5 and 5 eV, but rises to 44 μm² per μm³ by 5 eV. The sphere's plasmon needs ε₁ near −3.5 and a small ε₂.", "From 2.30 eV to 3.06 eV, ε₁ is negative for one polarisation and positive for another, and that is the widest of several such stretches. But to count as hyperbolic it has to be larger in size than ε₂ in both, and no such range is 0.05 eV wide. Within that stretch it comes nearest at 2.52 eV, where ε is 4.0 + 12i across c and −3.3 + 14i along c."]}, "run_times": {"this_property": ["Our DFT code, r²SCAN single point with independent-particle optics (18 atoms, 175 k-points, 164 empty bands): 30 min on 4 vCPUs (AMD EPYC)."]}}